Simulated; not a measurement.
{"formula": "CaPaNi2P2", "space_group": "P-3m1", "property": "optical response and colour of a metal", "method": {"name": "r²SCAN", "program": "dft", "known_error": "In our tests on 21 metals, its reflectance near 633 nm missed the measured one by 4 percentage points in the median, but by 19 to 28 in copper, TiN and AuAl₂, and in an earlier test by 38 in VN."}, "notes": ["The spectrum is that of independent particles, without local fields or spin–orbit coupling. The free electrons' damping isn't calculated, but taken as 0.1 eV. The transitions between bands are smeared by 0.1 eV, and their lifetimes, which would smooth peaks and dips, are left out.", "A reflectance is a flat surface's at normal incidence, and the colour is that of its mirror reflection in daylight. They and ε are means over polarisations. The film is free-standing and has that mean ε, and the sunlight is AM1.5G. The sphere is far smaller than the wavelength, and a value for a range is a mean over photon energy.", "Correlation, which makes the electrons of a narrow f band heavier, is left out, so the real plasma energies are probably lower. r²SCAN misplaces the f levels of Pa, so the transitions from or to them are unreliable.", "The lowest plasmon is taken as the first energy at which ε₁ rises through zero with an ε₂ under 2, or under 5 if that zero is sharp. The strongest peak of energy loss can lie far higher. Over 8 eV ε₁ often grazes zero, so the plasmon can be many eV wide, and another zero could have counted. Its energy hasn't been tested against measurement.", "The remaining notes are on the crystal's structure and ground state.", "Few compounds of Pa have been made, so a missing competing phase is likelier than usual.", "DFT can miss strong correlation in the 5f bands of protactinium, so the real states at the Fermi level may be quite different."], "values": {"unscreened_plasma_energy_of_free_electrons_eV": 1.94, "least_unscreened_plasma_energy_over_polarisations_eV": 1.07, "polarisation_of_plasmon_and_onset": "across c", "lowest_plasmon_eV": 17.06, "interband_onset_eV": null, "reflectance_percent": {"450 nm": 41, "550 nm": 51, "633 nm": 49, "650 nm": 49}, "permittivity_at_633_nm": {"ε1": 9.3, "ε2": 20}, "interband_ε2": {"0.5 eV": 26, "0.75 eV": 17, "1 eV": 16, "1.25 eV": 14, "1.5 eV": 17, "2 eV": 20, "3 eV": 11, "5 eV": 7.9}, "colour_CIELAB": {"L*": 75, "a*": -1, "b*": 9, "C*": 9}, "sunlight_absorbed_by_an_opaque_piece_percent": 54, "daylight_through_a_10_nm_film_percent": 26, "width_of_hyperbolic_range_eV": 0.0, "absorption_of_a_small_sphere_in_water_um2_per_um3": {"400 to 700 nm": 14, "700 to 1350 nm": 4.0}, "mean_interband_ε2_from_800_to_2500_nm": 17}, "structure": {"cell": {"a": 3.897, "c": 7.859}, "sites": [["Ca", "1a", 0, 0, 0], ["Pa", "1b", 0, 0, 0.5], ["Ni", "2d", "1/3", "2/3", 0.2827], ["P", "2d", "1/3", "2/3", 0.7461]], "relaxed_in": "r²SCAN", "starting_structure": "a calculated one from the Alexandria database"}, "ground_state": {"method": "r²SCAN", "program": "dft", "energy_above_hull_meV_per_atom": 0, "magnetic_order": "none"}, "notes_on_the_results": {"notes": ["The free electrons' plasma energy is 1.94 eV (2.3 across c and 1.1 along c). The plasmon is given for light polarised across c, where the crystal conducts best. That polarisation's ε₁ first rises through zero at 0.36 eV, but with an ε₂ of 38 that is too damped to count as a plasmon. The lowest zero that is sharp, or has little loss, is the plasmon at 17.06 eV.", "Up to 8 eV, the mean ε₂ of the transitions between bands has local peaks of 27 at 0.5 eV and 21 at 2.1 eV. For light polarised across c, the ε₂ of the transitions between bands is already over 1 at 0.3 eV, the lowest energy that is looked at, so no onset is given. A clear window, in which it stays under 1 just above the plasmon, is looked for only where the plasmon lies under 5 eV.", "At 633 nm, depending on the polarisation, it reflects 51% across c and 44% along c, a contrast of 7 points.", "The absorption of a small sphere of it in water has no strong, clear peak between 0.5 and 5 eV, but rises to 42 μm² per μm³ by 5 eV. The sphere's plasmon needs ε₁ near −3.5 and a small ε₂.", "From 7.03 eV to 7.46 eV, ε₁ is negative for one polarisation and positive for another, and that is the widest of several such stretches. But to count as hyperbolic it has to be larger in size than ε₂ in both, and no such range is 0.05 eV wide. Within that stretch it comes nearest at 7.24 eV, where ε is −0.98 + 7.5i across c and 1.1 + 8.6i along c."]}, "run_times": {"this_property": ["r²SCAN single point with independent-particle optics (6 atoms, 726 k-points, 94 bands, k·p interpolation between the k-points): 43 s on 4 vCPUs (Intel Xeon)."]}}